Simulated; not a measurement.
{"material": "amorphous Hf₂Si₂O₅N₂", "defect": "interstitial O", "method": "These results are calculated by density functional theory, in the hybrid HSE06 unless a key names another functional. The film is modelled by 6 periodic cells, with no surface, which were chosen from 12 for a low energy, a wide gap and few dangling bonds. First the learned potential PET-MAD-S 1.6 quenched them from the melt at about 70 K/ps, with springs to keep hot anions from pairing. r²SCAN then aged each by keeping whichever of over 100 local disturbances lowered it, and r²SCAN+rVV10 relaxed it to zero stress. Plain r²SCAN then relaxed its atoms once more. Each site is a random hollow of a cell. The film only relaxes about the defect, and isn't melted or annealed with it. The search can move the defect by a bond or more, and to another place at each charge. Our plane-wave PAW DFT code relaxed each charge at fixed volume and spin, first in r²SCAN (500 eV) from distorted starts and from the neighbouring charges' structures, and then in HSE06 (450 eV) from the best of those, at Γ. Spin–orbit coupling and zero-point motion are left out. Charged cells have Kumagai and Oba's correction, and vertical levels that of Gake et al., both in our own code, with the film's dielectric constants from perturbation theory in r²SCAN, at Γ in one to three of its cells.", "known_error": "In our tests, mostly on vacancies, H and main-group guests in oxides and nitrides, a site's thermodynamic level in HSE06 moved by 0.05 eV in VASP at the same structures (root mean square), by 0.2 in a cell four times as large, and by 0.2 with 60% more starts, which moved a mean of six sites by 0.1. Most hardly moved, and a few by 1 eV or more. Those starts moved HSE06's vertical levels by 0.4 eV, and formation energies in both HSE06 and r²SCAN by 0.2, apart from two sites in Si₃N₄. Where we compared them, HSE06's gaps of such cells lay from about 1.5 eV under measured ones (SiO₂ and AlN) to about 1 over (Nb₂O₅), so whether a level near an edge is in a real film's gap isn't settled.", "check_against_measurements": "We found no measured level of an identified defect in an amorphous nitride. In HSE06, eleven vertical levels in amorphous oxides were 0.9 eV from measured absorption, photoemission and detrapping energies (root mean square), which misses our bar of 0.6, though an absorption also has the attraction that these leave out. The error in a change was 1.2 eV, against 2.1 for predicting none. HSE06's thermodynamic levels in two silicate glasses failed against redox potentials in melts: under 80% of pairs were in order, and changes were worse than predicting none. A melt compensates each charge and these cells don't, and the errors follow the defect's charge, by about 1 eV for each unit.", "definitions": "A level is the Fermi level at which two relaxed charges are equal in energy, whatever barrier lies between them. A vertical level keeps the atoms of its first charge, and has no attraction between electron and hole. Each method's edges are its own highest filled and lowest empty levels of the same cell with nothing added. They can be tail states, and they and the film's own traps can lie on the miscoordinated atoms that a fast quench leaves. U is the level at which a charge gains an electron less that at which it loses one. It is given only at sites where every carrier is on or beside the defect, so its mean needn't be the difference of the mean levels. A carrier counts as spread if under about half of it lies in a sphere of 15 atoms' volume. So small a cell can't hold a shallow, hydrogen-like state. A state with no unpaired electron is spin-restricted. Each method has its own state of each charge, which is the lowest that it found, except that one with a spread carrier has to be 0.7 eV lower to count, and one with a carrier trapped elsewhere 0.5 eV. Charges that weren't tried can be lower, as the film itself can trap further carriers. A bond is any contact within 0.45 Å of the covalent radii's sum that no third atom bridges at over 80°. Formation energies have the Fermi level at the method's own valence edge, and exchange atoms with O₂ molecules. They leave out what the glass itself gained, where undoing the defect shows a gain. An atom's spin or share is that in its Voronoi cell.", "charges_tried": ["+1", "0", "−1", "−2"], "site": "3 of 6", "place_angstrom": [4.51, 5.47, 9.93], "the_host_cells_atoms_by_number_of_bonds_in_r2scan": {"Hf": {"5": 3, "6": 10, "7": 6, "8": 1}, "N": {"3": 8, "4": 12}, "O": {"2": 19, "3": 29, "4": 2}, "Si": {"4": 20}}, "structure_before_relaxing_made_from_the_r2scan_host": {"lattice_angstrom": [[11.173, -0.176, -0.069], [-0.179, 10.905, -0.076], [-0.07, -0.076, 11.481]], "positions_angstrom": {"Hf1": [9.82, 8.28, 0.69], "Hf2": [6.39, 10.63, 3.7], "Hf3": [3.21, 0.43, 2.74], "Hf4": [1.34, 8.07, 3.59], "Hf5": [1.79, 8.19, 10.33], "Hf6": [5.56, 7.29, 6.98], "Hf7": [5.02, 3.92, 2.46], "Hf8": [0.6, 6.17, 7.95], "Hf9": [10.5, 5.46, 2.31], "Hf10": [8.42, 5.91, 7.16], "Hf11": [3.77, 10.14, 5.66], "Hf12": [1.84, 3.45, 2.27], "Hf13": [9.34, 8.34, 8.86], "Hf14": [0.58, 10.73, 4.97], "Hf15": [7.4, 6.37, 3.82], "Hf16": [4.96, 10.08, 8.61], "Hf17": [9.96, 3.58, 8.81], "Hf18": [3.8, 6.68, 1.12], "Hf19": [6.39, 7.44, 10.22], "Hf20": [0.14, 4.32, 5.33], "N21": [3.0, 10.17, 9.88], "N22": [1.26, 10.11, 2.89], "N23": [10.41, 0.23, 6.31], "N24": [4.33, 10.01, 3.67], "N25": [6.77, 5.69, 5.77], "N26": [5.77, 7.52, 0.62], "N27": [3.21, 7.57, 2.92], "N28": [-0.15, 3.75, 3.24], "N29": [8.05, 8.77, 10.76], "N30": [10.16, 4.67, 6.95], "N31": [0.41, 4.94, 9.56], "N32": [5.6, 9.84, 10.6], "N33": [5.9, 3.23, 7.0], "N34": [0.13, 6.4, 4.53], "N35": [2.65, 0.86, 4.87], "N36": [6.21, 8.26, 3.45], "N37": [6.58, 3.26, 1.05], "N38": [10.32, 7.41, 7.2], "N39": [2.17, 6.42, 11.23], "N40": [5.38, 3.5, 9.83], "O41": [4.33, 7.89, 5.35], "O42": [5.39, 3.59, 4.41], "O43": [4.85, 5.0, 0.46], "O44": [5.8, 5.7, 2.91], "O45": [6.05, 0.85, 8.27], "O46": [3.55, 0.02, 7.58], "O47": [10.53, 1.79, 8.65], "O48": [4.35, 5.33, 6.32], "O49": [3.27, 4.53, 8.61], "O50": [7.12, 5.39, 10.91], "O51": [9.33, 2.32, 4.76], "O52": [8.28, 7.71, 2.04], "O53": [7.72, 0.86, 0.13], "O54": [3.26, 2.95, 6.56], "O55": [5.73, 0.74, 5.55], "O56": [3.17, 4.92, 2.18], "O57": [9.19, 3.77, 10.67], "O58": [1.89, 7.54, 8.53], "O59": [3.61, 2.39, 2.49], "O60": [2.57, 3.73, 10.94], "O61": [8.31, -0.14, 4.65], "O62": [9.6, 10.22, 8.66], "O63": [3.36, 8.66, 0.29], "O64": [2.17, 3.65, 4.31], "O65": [8.97, 2.17, 2.0], "O66": [6.62, 1.28, 2.65], "O67": [8.96, 6.23, 9.4], "O68": [0.69, 4.64, 0.92], "O69": [8.75, 5.17, 3.04], "O70": [10.76, 0.79, 3.36], "O71": [9.62, 6.13, 0.47], "O72": [10.89, 8.16, 10.39], "O73": [1.35, 1.44, 1.63], "O74": [0.79, 2.49, 5.97], "O75": [1.96, 9.22, 5.37], "O76": [1.73, 5.15, 6.59], "O77": [4.94, 7.91, 8.85], "O78": [6.12, 5.7, 8.39], "O79": [7.99, 1.48, 6.75], "O80": [5.44, 9.36, 6.83], "O81": [8.77, 7.02, 5.28], "O82": [7.54, 7.78, 7.85], "O83": [10.33, 10.18, 1.06], "O84": [6.92, 9.84, 1.54], "O85": [10.72, 8.76, 4.64], "O86": [3.07, 1.92, 9.27], "O87": [7.95, 4.03, 8.35], "O88": [1.12, 0.15, 8.35], "O89": [0.06, 7.61, 2.02], "O90": [4.17, 0.23, 1.01], "Si91": [2.61, 0.43, 8.86], "Si92": [5.66, 4.38, 5.75], "Si93": [6.31, 4.06, 8.46], "Si94": [2.3, 2.42, 5.38], "Si95": [6.02, 4.16, 11.29], "Si96": [10.72, 0.36, 7.96], "Si97": [0.38, 0.22, 2.14], "Si98": [9.03, 0.92, 5.64], "Si99": [1.39, 4.95, 10.96], "Si100": [10.34, 7.39, 5.42], "Si101": [8.78, 5.3, 10.76], "Si102": [3.14, 4.48, 7.02], "Si103": [9.96, 2.28, 3.25], "Si104": [7.15, 10.2, -0.09], "Si105": [4.07, 10.05, -0.21], "Si106": [6.72, 8.21, 1.81], "Si107": [4.5, 8.25, 3.76], "Si108": [7.47, 1.9, 1.4], "Si109": [3.61, 3.38, 9.73], "Si110": [6.37, 1.56, 6.84], "O111": [4.51, 5.47, 9.93]}}, "gap_in_hse06_ev": 4.3, "gap_in_r2scan_ev": 3.34, "levels": [{"charges": "+1/0", "above_valence_edge_in_hse06_ev": 1.39, "below_conduction_edge_in_hse06_ev": 2.92, "above_valence_edge_in_r2scan_ev": 0.85}, {"charges": "0/−1", "above_valence_edge_in_hse06_ev": 2.88, "below_conduction_edge_in_hse06_ev": 1.42, "above_valence_edge_in_r2scan_ev": 1.89}, {"charges": "−1/−2", "above_valence_edge_in_hse06_ev": 1.44, "below_conduction_edge_in_hse06_ev": 2.87, "above_valence_edge_in_r2scan_ev": 0.89}, {"charges": "0/−2", "above_valence_edge_in_hse06_ev": 2.16, "below_conduction_edge_in_hse06_ev": 2.14, "above_valence_edge_in_r2scan_ev": 1.39}], "vertical_levels": [{"from_charge": "+1", "to_charge": "0", "above_valence_edge_in_hse06_ev": 3.34, "below_conduction_edge_in_hse06_ev": 0.96}, {"from_charge": "−1", "to_charge": "−2", "above_valence_edge_in_hse06_ev": 2.95, "below_conduction_edge_in_hse06_ev": 1.35}], "u_by_charge_in_hse06_ev": {"0": 1.49, "−1": -1.44}, "states_in_hse06": [{"charge": "+1", "unpaired_electrons": 1, "carriers": "on or beside the defect", "lowest_of_the_charges_tried_at_fermi_levels": "below 1.39 eV", "formation_energy_in_hse06_ev": -2.92, "formation_energy_in_r2scan_ev": -2.41, "correction_included_in_hse06_ev": 0.22, "bonds_of_the_added_O": "Si at 1.63, Hf at 2.15, Hf at 2.17 Å", "O_atoms_that_moved_over_1.2_angstrom_and_may_have_moved_the_defect": 1, "new_bonds_between_anions": ["N31–N39 at 1.32 Å"], "atoms_with_most_spin": [{"atom": "N39", "spin": 0.44, "from_the_added_atom_angstrom": 2.6, "bonds": "N at 1.32, Hf at 2.07, Hf at 2.21 Å"}, {"atom": "N31", "spin": 0.37, "from_the_added_atom_angstrom": 2.7, "bonds": "N at 1.32, Si at 1.75, Hf at 2.23 Å"}], "other_minima": [{"uncorrected_energy_over_this_in_hse06_ev": 0.42, "unpaired_electrons": 1, "carriers": "some trapped elsewhere in the film"}], "unpaired_electrons_tried_in_either_method": [1, 3], "starts": {"HSE06": 2, "r²SCAN": 23}, "largest_force_ev_per_angstrom": 0.052, "relaxed_positions_of_atoms_that_moved_over_0.15_angstrom": {"Hf5": [1.75, 7.93, 10.06], "Hf8": [0.85, 6.86, 7.2], "Hf9": [10.4, 5.36, 2.1], "Hf17": [10.01, 3.72, 8.64], "Hf18": [3.95, 6.64, 1.19], "N30": [10.17, 4.83, 6.85], "N31": [0.55, 4.96, 9.64], "N34": [0.28, 6.65, 4.91], "N38": [10.2, 7.71, 7.07], "N39": [0.8, 6.16, 9.14], "O44": [5.66, 5.78, 2.81], "O47": [10.5, 1.91, 8.52], "O57": [9.3, 3.84, 10.53], "O58": [2.05, 8.1, 8.13], "O60": [2.68, 3.62, 10.97], "O63": [3.34, 8.39, 0.04], "O81": [8.69, 7.1, 5.16], "O85": [10.58, 8.89, 4.4], "O89": [0.01, 7.43, 2.09], "O90": [4.12, -0.1, 1.08], "Si99": [1.53, 4.77, 11.07], "Si100": [10.2, 7.62, 5.32], "Si105": [4.03, 9.86, -0.25], "O111": [2.25, 6.22, 11.27]}}, {"charge": "0", "unpaired_electrons": 0, "carriers": "on or beside the defect", "lowest_of_the_charges_tried_at_fermi_levels": "above 1.39 eV and below 2.16 eV", "formation_energy_in_hse06_ev": -1.53, "formation_energy_in_r2scan_ev": -1.57, "bonds_of_the_added_O": "Si at 1.65, Hf at 2.13, Hf at 2.28 Å", "O_atoms_that_moved_over_1.2_angstrom_and_may_have_moved_the_defect": 1, "new_bonds_between_anions": ["N31–N39 at 1.49 Å"], "other_minima": [{"uncorrected_energy_over_this_in_hse06_ev": 0.54, "unpaired_electrons": 0, "carriers": "some trapped elsewhere in the film"}], "unpaired_electrons_tried_in_either_method": [0, 2], "starts": {"HSE06": 2, "r²SCAN": 24}, "largest_force_ev_per_angstrom": 0.024, "relaxed_positions_of_atoms_that_moved_over_0.15_angstrom": {"Hf18": [3.96, 6.66, 1.17], "Hf19": [6.56, 7.26, 10.22], "N21": [2.89, 10.06, 9.9], "N31": [0.5, 4.72, 9.59], "N32": [5.51, 10.03, 10.66], "N39": [-0.61, 5.72, 9.61], "O44": [5.68, 5.77, 2.83], "O63": [3.38, 8.47, 0.17], "O67": [8.5, 6.57, 9.5], "O77": [5.12, 7.96, 8.92], "O82": [7.56, 7.81, 7.6], "O90": [3.93, 0.05, 1.06], "Si99": [1.47, 4.82, 11.01], "Si101": [9.03, 5.35, 10.58], "O111": [2.16, 6.31, 11.2]}}, {"charge": "−1", "unpaired_electrons": 1, "carriers": "on or beside the defect", "formation_energy_in_hse06_ev": 1.35, "formation_energy_in_r2scan_ev": 0.32, "correction_included_in_hse06_ev": 0.03, "bonds_of_the_added_O": "Si at 1.66, Hf at 2.13, Hf at 2.25 Å", "O_atoms_that_moved_over_1.2_angstrom_and_may_have_moved_the_defect": 2, "atoms_with_most_spin": [{"atom": "N39", "spin": 0.74, "from_the_added_atom_angstrom": 3.2, "bonds": "Hf at 2.14, Hf at 2.24, Hf at 2.30, Hf at 2.40 Å"}, {"atom": "O72", "spin": 0.16, "from_the_added_atom_angstrom": 3.4, "bonds": "Hf at 1.96, Hf at 1.99 Å"}], "other_minima": [{"uncorrected_energy_over_this_in_hse06_ev": 0.95, "unpaired_electrons": 1, "carriers": "some trapped elsewhere in the film"}], "unpaired_electrons_tried_in_either_method": [1], "starts": {"HSE06": 2, "r²SCAN": 25}, "largest_force_ev_per_angstrom": 0.037, "relaxed_positions_of_atoms_that_moved_over_0.15_angstrom": {"Hf1": [10.28, 8.36, 0.37], "Hf5": [1.95, 8.23, 10.29], "Hf8": [0.53, 6.42, 8.08], "Hf13": [9.29, 8.36, 8.68], "Hf18": [4.0, 6.65, 1.21], "N21": [3.17, 10.14, 9.86], "N26": [5.92, 7.49, 0.65], "N38": [10.27, 7.46, 7.04], "N39": [-0.27, 7.75, 9.91], "O44": [5.62, 5.76, 2.8], "O52": [8.29, 7.53, 2.22], "O58": [2.09, 7.55, 8.43], "O63": [3.59, 8.47, 0.14], "O67": [8.73, 6.3, 9.36], "O69": [8.66, 5.03, 3.02], "O72": [11.89, 9.17, 11.26], "O81": [8.72, 6.94, 5.16], "O82": [7.52, 7.77, 7.65], "O83": [10.09, 10.21, 1.22], "O84": [7.1, 9.8, 1.56], "O90": [4.16, 0.04, 1.07], "Si104": [7.3, 10.17, -0.07], "Si105": [4.2, 9.95, -0.2], "O111": [2.24, 6.34, 11.24]}}, {"charge": "−2", "unpaired_electrons": 0, "lowest_of_the_charges_tried_at_fermi_levels": "above 2.16 eV", "formation_energy_in_hse06_ev": 2.78, "formation_energy_in_r2scan_ev": 1.21, "correction_included_in_hse06_ev": 0.27, "bonds_of_the_added_O": "Si at 1.66, Hf at 2.17, Hf at 2.24 Å", "O_atoms_that_moved_over_1.2_angstrom_and_may_have_moved_the_defect": 2, "unpaired_electrons_tried_in_either_method": [0], "starts": {"HSE06": 2, "r²SCAN": 11}, "largest_force_ev_per_angstrom": 0.03, "relaxed_positions_of_atoms_that_moved_over_0.15_angstrom": {"Hf1": [10.4, 8.38, 0.31], "Hf5": [1.92, 8.28, 10.27], "Hf8": [0.51, 6.49, 8.18], "Hf18": [4.01, 6.67, 1.18], "Hf19": [6.59, 7.42, 10.22], "Hf20": [0.16, 4.47, 5.4], "N21": [3.16, 10.16, 9.86], "N26": [5.95, 7.48, 0.62], "N29": [8.19, 8.8, 10.68], "N38": [10.26, 7.46, 7.04], "N39": [-0.18, 7.88, 9.82], "O44": [5.61, 5.77, 2.8], "O52": [8.28, 7.48, 2.25], "O58": [2.16, 7.49, 8.43], "O63": [3.64, 8.45, 0.1], "O67": [8.66, 6.33, 9.38], "O69": [8.64, 5.0, 3.03], "O72": [12.1, 9.11, 11.58], "O76": [1.66, 5.26, 6.68], "O77": [5.12, 7.93, 8.89], "O81": [8.72, 6.94, 5.15], "O82": [7.5, 7.76, 7.63], "O83": [10.1, 10.23, 1.16], "O84": [7.12, 9.78, 1.55], "O90": [4.15, 0.02, 1.08], "Si104": [7.32, 10.17, -0.08], "Si105": [4.21, 9.95, -0.21], "Si106": [6.87, 8.17, 1.84], "O111": [2.22, 6.35, 11.23]}}]}